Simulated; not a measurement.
{"formula": "SrThP2", "space_group": "R-3m", "property": "refractive index and optical absorption", "method": {"name": "r²SCAN+rVV10 by independent particles, moved to HSE06's gap, without excitons, local fields, phonons or spin–orbit coupling", "program": "dft", "known_error": "In our tests on 54 crystals with direct gaps over 1.2 eV, it missed the refractive index measured below the gap by 3% on average, while Abbe numbers were about a quarter too high, and absorption near the edge was often only half the measured."}, "notes": ["Coordinates of k are in the reciprocal axes of the conventional cell."], "caution": "Some of these results are doubtful; see the notes after them.", "structure": {"cell": {"a": 4.255, "c": 21.02}, "sites": [["Sr", "3a", 0, 0, 0], ["Th", "3b", 0, 0, 0.5], ["P", "6c", 0, 0, 0.2418]], "relaxed_in": "r²SCAN+rVV10", "starting_structure": "a calculated one from the Alexandria database"}, "values": {"refractive_index_at_long_wavelengths": 3.26, "electronic_permittivity": 10.6, "refractive_index_at_589_nm": 3.34, "refractive_index_at_589_nm_by_polarisation": {"across c": 3.48, "along c": 3.04}, "birefringence_at_long_wavelengths": 0.244, "birefringence_at_589_nm": 0.434, "abbe_number": null, "onset_of_direct_absorption_at_1_per_μm_eV": 1.21, "onset_above_band_gap_eV": 0.32, "onset_of_direct_absorption_at_10_per_μm_eV": 1.43, "direct_absorption_at_589_nm_per_μm": 22, "efficiency_of_an_ideal_solar_cell_0.5_μm_thick_by_direct_absorption_percent": 21.5}, "ground_state": {"method": "r²SCAN+rVV10", "program": "dft", "energy_above_hull_meV_per_atom": 0, "magnetic_order": "none"}, "notes_on_the_results": {"notes": ["Every transition is moved up by 0.29 eV, which makes the least direct gap 1.20 eV, as in HSE06. The band gap in HSE06 is 0.89 eV, and without phonons nothing is absorbed between the two.", "The transition across r²SCAN+rVV10's least direct gap, at the zone-boundary point k = (0, 0.5, 1), is allowed: its Kane energy 2|p|²/m is 1.38 eV, as a mean over polarisations (2.1 across c and 0.00 along c). Another strong transition lies only 0.12 eV higher, and isn't counted.", "Some polarisation reaches 1 per μm at 1.20 eV, and at 1.31 eV all of them do, a spread of 0.11 eV. By axis, it is first reached at 1.20 eV across c and 1.31 eV along c.", "Up to 8 eV, the mean ε₂, smoothed by 0.1 eV, has peaks of 8.9 at 2.7 eV, 10 at 3.9 eV and 10 at 6.4 eV.", "Light of 589 nm lies above the direct gap, so the index there is the real part of a complex one, which we haven't tested and which can change fast with the wavelength. The mean index doesn't rise from 656 nm to 486, where it is 3.44 and 3.32, so it has no Abbe number.", "Sunlight (AM1.5G) offers 52.1 mA/cm² above the band gap of 0.89 eV, of which a film 500 nm thick on a mirror, with no reflection at its front, absorbs 39.3 by direct transitions. With only the radiative loss of a perfect absorber with that gap, a film's efficiency would be 21.5%.", "Spin–orbit coupling, which is left out, narrows the least direct gap by 0.11 eV, and may move the onsets by as much.", "The onsets share the error of HSE06's gap. In our tests on 27 semiconductors to which it gave under 1 eV, HSE06 missed the measured gap by 0.2 eV on average.", "The remaining notes are on the crystal's structure and ground state.", "At its size, the gap in r²SCAN+rVV10 is typically 20 to 40% too narrow, by our tests, and can be under half the real one."]}, "run_times": {"this_property": ["HSE06 single point with band energies (4 atoms, 196 k-points, bands at 3 k-points): 12 s on 16 vCPUs (AMD EPYC).", "r²SCAN+rVV10 single point with independent-particle optics (4 atoms, 256 k-points, 54 bands, k·p interpolation between the k-points): 26 s on 4 vCPUs (AMD EPYC).", "r²SCAN+rVV10 single point with independent-particle optics (4 atoms, 256 k-points, 1 k-point for the optics, 24 empty bands): 11 s on 4 vCPUs (AMD EPYC).", "Together these used 5.7 vCPU-minutes."]}}